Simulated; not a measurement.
{"series": "Ru(hfac)2(CO)2* + O* → Ru(CF3C(O)CC(CF3)O)(hfac)(CO)2* + OH* (hfac is hexafluoroacetylacetonate, C5HO2F6) on Ru(0001)", "what_changes": "the layer that covers the face", "about": "These values are gathered from the members' own records, and the series may have further members that aren't given here. A pair of members is compared in the methods that have both. The methods disagree on it if two put it in opposite orders, each by more than any stated margin, and it's otherwise too close to tell if one is within that margin. Signs are counted likewise. A percentage is null where the mean size is within the margin. Agreement between methods doesn't show that they're right.", "quantities": [{"quantity": "the top above the reactants, in eV", "methods_and_checks": ["Plane-wave PAW DFT. rev-vdW-DF2 made the structures and vibrations, from starts that learned potentials proposed, and r²SCAN+rVV10, optB88-vdW and RPBE are single points on those structures. optB88-vdW is close kin to rev-vdW-DF2, so their agreement shows little. RPBE has no dispersion, so it binds large fragments too weakly, to the slab and to each other. A star marks what is adsorbed. Energies are electronic, with no zero-point energy unless they say so. PET-MAD ran with D3 dispersion. A covered cell keeps its whole layer, and no barrier to getting through that is counted. Against 15 barriers of small molecules on Ru, Rh, Ir and NiAl, derived from measurements (three are those of functionals that match molecular beams, one of them RPBE), the mean absolute error was 0.41 eV (46% of the mean size) in rev-vdW-DF2, 0.50 (55%) in r²SCAN+rVV10, 0.35 (39%) in optB88-vdW and 0.16 (18%) in RPBE. On average rev-vdW-DF2 put the 7 from the gas 0.56 eV (77%) too low, the 5 splittings on the surface 0.29 eV (31%) too low and the 3 recombinations 0.28 eV (22%) too high. In rev-vdW-DF2, 29 differences between them of over 0.2 eV (0.87 on average) were 58% off, and 86% had the right sign. So rev-vdW-DF2 missed our pass mark (0.2 eV and 25%, with differences under 50% off and 85% right in sign). RPBE met it. Trends between faces are barely tested. No measured case had a halogen, a precursor or a large ligand, or was on Mo or a silicide. That check is of clean faces. Among spectators only two values were checked, water's binding among O on Ru and CO's barrier to burning among O on Rh (with 0.44 of a layer, against the measured 0.5), and the mean absolute error was 0.18 eV (20% of the mean size) in rev-vdW-DF2, 0.33 (37%) in r²SCAN+rVV10, 0.18 (21%) in optB88-vdW and 0.27 (30%) in RPBE. These are too few for a pass."], "members": [{"member": "none", "rev-vdW-DF2": 2.32, "r²SCAN+rVV10": 2.7, "optB88-vdW": 2.45, "RPBE": 1.65}, {"member": "O*, 8 in the cell, or 5.0 a nm²", "rev-vdW-DF2": 1.98, "r²SCAN+rVV10": 2.15, "optB88-vdW": 1.99, "RPBE": 1.98}], "agreement": {"margin": 0.05, "all methods but RPBE": {"on_each_member's_sign": {"agree": 2, "disagree": 0}, "on_each_pair's_order": {"agree": 1, "disagree": 0}}, "all methods": {"on_each_member's_sign": {"agree": 2, "disagree": 0}, "on_each_pair's_order": {"agree": 0, "disagree": 1}}, "r²SCAN+rVV10 against rev-vdW-DF2": {"on_each_member's_sign": {"agree": 2, "disagree": 0}, "on_each_pair's_order": {"agree": 1, "disagree": 0}, "mean_difference": 0.275, "mean_absolute_difference_as_percent_of_the_mean_size": 12.8, "mean_absolute_difference_in_changes_between_members_as_percent_of_their_mean_size": 61.8}, "optB88-vdW against rev-vdW-DF2": {"on_each_member's_sign": {"agree": 2, "disagree": 0}, "on_each_pair's_order": {"agree": 1, "disagree": 0}, "mean_difference": 0.07, "mean_absolute_difference_as_percent_of_the_mean_size": 3.3, "mean_absolute_difference_in_changes_between_members_as_percent_of_their_mean_size": 35.3}, "RPBE against rev-vdW-DF2": {"on_each_member's_sign": {"agree": 2, "disagree": 0}, "on_each_pair's_order": {"agree": 0, "disagree": 1}, "mean_difference": -0.335, "mean_absolute_difference_as_percent_of_the_mean_size": 15.6, "mean_absolute_difference_in_changes_between_members_as_percent_of_their_mean_size": 197.1}}}]}